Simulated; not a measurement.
{"formula": "Cu2Ge2As3P", "space_group": "C2", "property": "plasma frequency and Fermi velocity", "method": {"name": "r²SCAN", "program": "The DFT code and BoltzTraP2 26.3.1", "known_error": "In our tests on 28 metals, its plasma frequencies missed the measured ones by 13% in the median and were mostly too high, most of all in the magnets Fe and FeSn, at 1.7 and 2.6 times the measured."}, "notes": ["BoltzTraP2 interpolated the bands from 358 irreducible k-points. The sums over the Fermi surface are at 300 K, without spin–orbit coupling. The plasma frequency is Drude's, unscreened. All electrons are taken to have one mean free path λ, which isn't calculated. Correlations that make electrons heavier are left out."], "values": {"plasma_frequency_eV": 4.03, "rms_fermi_velocity_1e5_m_per_s": 4.97, "resistivity_times_mean_free_path_1e-16_ohm_m2": 17.2, "lowest_plasma_frequency_eV": 3.95, "highest_plasma_frequency_eV": 4.16, "resistivity_times_mean_free_path_along_best_axis_1e-16_ohm_m2": 16.8, "resistivity_times_mean_free_path_along_worst_axis_1e-16_ohm_m2": 17.5}, "structure": {"cell": {"a": 12.045, "b": 5.579, "c": 5.443, "beta": 116.07}, "sites": [["Cu", "4c", 0.1179, 0, 0.8554], ["Ge", "4c", 0.1239, 0.517, 0.379], ["As", "2a", 0, 0.2488, 0], ["As", "4c", 0.2497, 0.2646, 0.772], ["P", "2b", 0, 0.7692, 0.5]], "relaxed_in": "r²SCAN", "starting_structure": "a calculated one from the Open Quantum Materials Database"}, "ground_state": {"method": "r²SCAN", "program": "dft", "energy_above_hull_meV_per_atom": 50, "magnetic_order": "none"}, "notes_on_the_results": {"notes": ["The plasma frequency is 4.16 eV at 4° from the normal to the bc plane, 3.98 along b and 3.95 at 4° from c, with a root mean square of 4.03.", "The resistivity times λ is 16.8 × 10⁻¹⁶ Ω m² at 16° from the normal to the bc plane, 17.3 along b and 17.5 at 16° from c, with a harmonic mean of 17.2."]}, "run_times": {"this_property": ["r²SCAN single point with band energies, 3 runs (8 atoms, 245 k-points): from 11 s (bands at 121 k-points) to 24 s (bands at 358 k-points) on 16 vCPUs (AMD EPYC), summing to 56 s.", "BoltzTraP2, band interpolation and Boltzmann transport, 2 runs (8 atoms, 4 bands): 4 s (121 irreducible k-points) and 6 s (358 irreducible k-points) on 4 vCPUs (AMD EPYC).", "Together these used 16 vCPU-minutes."]}}